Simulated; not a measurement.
{"formula": "ScSI", "space_group": "Pmmn", "property": "the gap and the moments in a hybrid functional", "method": {"name": "a hybrid functional, starting from the crystal as relaxed in r²SCAN+rVV10", "program": "dft", "settings": {"hybrid": "r2SCANh"}, "run_in": "r²SCANh", "as_run": ["The DFT code calculated the crystal as relaxed in r²SCAN+rVV10, with no atom moved, in r²SCANh, which has 10% exact exchange at every range, with the rest of exchange and correlation from r²SCAN."], "in_general": "Bands and any moments are made self-consistent in the hybrid from the ground state's magnetic order, with atoms held and without spin–orbit coupling. The less a crystal screens, the more exact exchange it needs. In our tests against 125 nonmagnetic solids' measured gaps, HSE06 was mostly nearer where PBE0 gave under 5 eV, which averaged 0.5 too wide. PBE0 was nearer above. Beyond 6.5 eV both fell short. The DFT code gives the levels and the moments, and our own scripts find the band edges among them.", "caveats": ["Spin–orbit coupling, which is left out, may narrow this gap. In our tests on 207 iodides, pooled over methods from PBE and r²SCAN to hybrids and G₀W₀, it took 0.2 eV off the gap in the median, and up to 0.5."]}, "notes": ["The DFT code calculated the crystal as relaxed in r²SCAN+rVV10, with no atom moved, in r²SCANh, which has 10% exact exchange at every range, with the rest of exchange and correlation from r²SCAN."], "structure": {"origin_choice": 2, "cell": {"a": 3.901, "b": 5.07, "c": 8.939}, "sites": [["Sc", "2a", 0.25, 0.25, 0.1122], ["S", "2b", 0.25, 0.75, 0.0767], ["I", "2b", 0.25, 0.75, 0.6512]], "relaxed_in": "r²SCAN+rVV10", "starting_structure": "a calculated one, made by putting other elements into a structure from the Materials Project or the Crystallography Open Database and relaxing it with the learned potential PET-OMat"}, "values": {"band_gap_by_r²SCANh_in_eV": 2.61}, "notes_on_the_results": {"notes": ["Band gap (r²SCANh): 2.61 eV, indirect, from Γ to a point near k = (0.19, 0.02, 0.5). The least direct gap is 2.70 eV, at Γ. Spin–orbit coupling, which is left out, may narrow this gap. In our tests on 207 iodides, pooled over methods from PBE and r²SCAN to hybrids and G₀W₀, it took 0.2 eV off the gap in the median, and up to 0.5. r²SCAN+rVV10's own gap is 1.99 eV, and its least direct gap is 2.04 eV. Here k is in the reciprocal axes of the conventional cell."]}, "run_times": {"this_calculation": ["r²SCANh single point with band energies (6 atoms, 64 k-points, bands at 5 k-points): 15 s on 16 vCPUs (AMD EPYC)."]}}